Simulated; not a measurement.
{"film": "amorphous Y₂Si₂O₇", "guest": "Hf", "method": "Plane-wave PAW DFT in our DFT code, at Γ, in fixed periodic cells with one added atom of the guest. Many starts were proposed by a learned potential, and r²SCAN found every structure here, with a cutoff of 330 eV, coarse grids and a held total spin. Energies are single points at those structures, with a free spin and the program's search for lower electronic states, in r²SCAN, r²SCAN+rVV10 and PBEsol at 570 eV, and in HSE06 and DD-PBE0 at 510 eV. (The cutoffs are smooth, and the program's warnings quote their upper ends, 10% higher.) Another method may prefer another site, spin or path than r²SCAN's. DD-PBE0 is PBE0 with 1/ε∞ of exact exchange, here 0.32. A full shell with a wide gap was tested for a magnetic state only in r²SCAN. There is no spin–orbit coupling, and no thermal or zero-point term. A cell's highest filled and lowest empty Kohn–Sham levels are given where they lie at the guest, shifted for its images, which can put them outside the gap.", "cells": "The film is modelled by 5 periodic cells, with no surface, which were chosen from 8 for a low energy and a wide gap. They were quenched from the melt, with springs to keep hot anions from pairing: 5 by the learned potential NEP89, under 1 GPa, at a median of about 9 K/ps. The learned potential PET-MAD-S 1.6 then annealed each briefly and kept whichever of 210 or more local disturbances lowered it, and r²SCAN+rVV10 relaxed it to zero stress. This record uses 2 of them.", "check_against_measurements": "We found no measured energy of solution or charge level to check these against. Ten ions' bonds in silica, two silicate glasses and As₂Se₃ were a mean of 3.7% from those in X-ray absorption, and mostly too long, which missed our mark of 3%. The measured ions have compensating charges nearby, which these lack, and six are in a glass of another composition.", "known_errors": "Cells scatter by a median 0.14 eV, and in 10 trials another seed's first search moved the stablest energy by a mean of 0.15 eV (each about 6% of a typical one), and at worst by 0.65 eV. In cells four times as large, 9 energies at charge +1 moved by a mean of 0.02 eV (about 1%), 16 at +2 by 0.10 eV (2%), and 10 at higher charges by 0.25 eV (5%), and at worst by 0.53 eV. About a tenth of charged sites have a potential that is centred away from the guest, and can be further off. VASP's r²SCAN, at the same structures, differed from 21 energies of solution by a mean of 0.04 eV (1.5%). A search twice as hard found a site over 0.1 eV lower for 16 of 81 charges, and ended that much higher for 3. Real films have rarer and deeper sites, and other defects, than a few small cells do, and their density may differ.", "film_alone": {"atoms_in_a_cell": {"O": 70, "Si": 20, "Y": 20}, "density_g_per_cm3": 4.04, "r²SCAN_permittivity_at_Γ_as_a_median_of_three_cells": {"static": 10.99, "optical": 3.09}, "gap_at_Γ_eV": {"r²SCAN": 4.9, "r²SCAN+rVV10": 4.79, "PBEsol": 4.26, "HSE06": 6.02, "DD-PBE0": 7.46}}, "definitions": "An energy of solution is that of moving one atom from its own crystal (hcp Hf, relaxed in each semilocal method on a dense mesh), or from the vacuum, to the lowest site found in a cell. Any electrons go to or from the middle of that method's gap. A real contact sets another Fermi level, and each eV higher adds the charge × 1 eV, so a negative energy needn't mean that the metal dissolves. A charge is the whole cell's, and needn't be the guest's oxidation state. Its images are corrected by Kumagai and Oba's scheme. Charges from 0 to +4 were tried. A learned potential relaxed over 100 starts in a cell, in its voids and its bonds, and at each charge r²SCAN relaxed the lowest few and some others. In cell 1 r²SCAN also started from low sites found there for Ir, W and Mo. In cell 2 r²SCAN also started from low sites found there for Rh, Ti and Co. The guest replaces no atom, so a slow reaction with the film could end lower. A charge has values only if r²SCAN leaves no loose electron, hole or spin in the film in at least half of the cells, though the film's own bonds may take up or give a pair of electrons. A level under 0 or over the gap lies in a band. Two of the film's atoms count as bonded up to 0.33 Å over their covalent radii's sum, unless both are Si, Ge, B or P and they share two or more N, O or C neighbours. A bond is listed as broken or made only if their distance also changes by over 0.5 Å, and a metal's contacts with metals, Si or Ge aren't listed.", "stablest_charge_at_mid-gap": {"r²SCAN": "+4", "r²SCAN+rVV10": "+4", "PBEsol": "+4", "HSE06": "+4", "DD-PBE0": "+4"}, "its_mean_energy_of_solution_eV": {"from_its_crystal": {"r²SCAN+rVV10": -4.76, "PBEsol": -4.09}, "from_the_free_atom": {"r²SCAN": -10.78, "r²SCAN+rVV10": -11.45, "PBEsol": -11.15, "HSE06": -11.38, "DD-PBE0": -11.94}}, "references'_moments_μB": {"the_free_atom": 2.0}, "mean_charge_levels_over_the_valence_edge_eV": {"r²SCAN": {"+4/+3": 3.53, "+3/0": 3.69}, "r²SCAN+rVV10": {"+4/+3": 3.51, "+3/0": 3.66}, "PBEsol": {"+4/0": 3.24}, "HSE06": {"+4/+3": 4.41, "+3/0": 4.54}, "DD-PBE0": {"+4/+3": 5.26, "+3/0": 5.41}}, "methods_agree_on": {"the_stablest_charge": true, "the_sign_from_its_crystal": true, "the_sign_from_the_free_atom": true}, "by_charge": {"0": {"mean_from_its_crystal_eV": {"r²SCAN": 0.39, "r²SCAN+rVV10": 0.15, "PBEsol": 0.36}, "mean_from_the_free_atom_eV": {"r²SCAN": -5.97, "r²SCAN+rVV10": -6.53, "PBEsol": -6.7, "HSE06": -5.39, "DD-PBE0": -5.38}, "r²SCAN_lowest_sites": {"cell 1": {"from_its_crystal_eV": 0.56, "film's_bonds_changed": {"broken": {"Y–O": 8, "Si–O": 2}, "made": {"Y–O": 8}}, "neighbours_Å": "O 1.93, O 2.08, O 2.13, O 2.23, O 2.26, Si 2.84", "guest's_Bader_charge_e": 2.52, "cell's_moment_μB": 0, "highest_filled_level": {"over_the_film's_valence_edge_eV": 1.47, "share_on_the_guest": 0.11}, "lowest_empty_level": {"over_the_film's_valence_edge_eV": 4.74, "share_on_the_guest": 0.47}, "atoms_within_3.6_Å_of_the_guest_xyz": "O 1.84 -0.53 -0.23; O 0.54 0.60 1.92; O -2.07 0.39 -0.32; O 0.32 2.20 0.16; O -0.02 0.42 -2.22; Si -0.65 -2.43 1.32; Si 1.40 2.03 1.43; Si -2.94 0.77 1.00; O -2.57 -0.28 2.14; Si 0.94 1.61 -2.83; Y 2.39 -1.02 -2.32; O -0.26 -1.96 2.89"}, "cell 2": {"from_its_crystal_eV": 0.23, "film's_bonds_changed": {"broken": {"Y–O": 13, "Si–O": 4}, "made": {"Y–O": 16, "Si–O": 1, "Si–Si": 1}}, "neighbours_Å": "O 1.93, O 2.06, O 2.06, O 2.09, O 2.30, O 2.60, O 2.81", "guest's_Bader_charge_e": 2.67, "cell's_moment_μB": 0, "atoms_within_3.6_Å_of_the_guest_xyz": "O -0.42 -0.01 -1.89; O -1.11 -1.58 0.70; O 1.66 -1.23 -0.07; O -0.42 1.88 0.83; O 1.01 -0.05 2.06; O 2.01 1.64 -0.02; O -2.70 0.57 0.57; Si 2.05 -1.22 1.52; Y -1.98 1.50 2.39; Y 1.41 2.25 2.22; Si 2.05 2.56 -1.39; O 1.47 1.85 -2.67"}}}, "+1": {"mean_from_its_crystal_eV": {"r²SCAN": -0.57, "r²SCAN+rVV10": -0.84, "PBEsol": -0.37}, "mean_from_the_free_atom_eV": {"r²SCAN": -6.93, "r²SCAN+rVV10": -7.53, "PBEsol": -7.43, "HSE06": -6.68, "DD-PBE0": -6.85}, "r²SCAN_lowest_sites": {"cell 1": {"from_its_crystal_eV": -0.8, "charge_correction_in_that_eV": 0.23, "film's_bonds_changed": {"broken": {"Y–O": 11, "Si–O": 1}, "made": {"Y–O": 7, "Si–O": 1}}, "neighbours_Å": "O 2.02, O 2.04, O 2.17, O 2.21, O 2.27, O 2.38", "guest's_Bader_charge_e": 2.22, "cell's_moment_μB": 1.0, "guest's_Hirshfeld_moment_μB": 0.51, "highest_filled_level": {"over_the_film's_valence_edge_eV": 3.37, "share_on_the_guest": 0.41}, "atoms_within_3.6_Å_of_the_guest_xyz": "O 1.94 0.30 -0.47; O -0.51 -0.89 1.77; O -0.17 0.51 -2.10; O 0.94 -1.98 -0.28; O -1.94 1.15 0.28; O 0.25 2.37 0.05; Si -1.34 2.61 -0.14; Y -1.37 -2.93 0.83; O 2.45 -0.01 2.37; Y -2.52 0.40 2.30; Si 0.63 -3.01 -1.52; Si -0.86 1.79 -2.81; Y 3.16 -1.33 0.64; Y 2.44 -0.53 -2.52; Y 2.44 2.54 -0.54; O -0.64 1.28 3.27"}, "cell 2": {"from_its_crystal_eV": -0.35, "charge_correction_in_that_eV": 0.13, "film's_bonds_changed": {"broken": {"Y–O": 9, "Si–O": 2}, "made": {"Y–O": 14, "Si–O": 1}}, "neighbours_Å": "O 2.08, O 2.08, O 2.16, O 2.21, O 2.29, O 2.44, O 2.73", "guest's_Bader_charge_e": 2.29, "cell's_moment_μB": 1.0, "guest's_Hirshfeld_moment_μB": 0.51, "highest_filled_level": {"over_the_film's_valence_edge_eV": 3.47, "share_on_the_guest": 0.44}, "atoms_within_3.6_Å_of_the_guest_xyz": "O 0.85 0.85 1.69; O -1.56 -0.38 1.33; O 0.55 1.29 -1.64; O 1.22 -1.46 1.12; O -1.48 -1.02 -1.42; O 1.07 -1.39 -1.69; Si -0.32 -2.24 -1.45; O -1.21 2.44 -0.18; Si 0.21 2.76 -1.01; Si 1.75 -0.40 2.35; Y -0.80 -2.41 1.99; O -0.18 -3.31 -0.23; O 1.23 3.11 0.22"}}}, "+3": {"mean_from_its_crystal_eV": {"r²SCAN+rVV10": -3.65, "PBEsol": -2.95}, "mean_from_the_free_atom_eV": {"r²SCAN": -9.7, "r²SCAN+rVV10": -10.34, "PBEsol": -10.02, "HSE06": -9.98, "DD-PBE0": -10.41}, "r²SCAN_lowest_sites": {"cell 1": {"from_its_crystal_eV": -3.15, "charge_correction_in_that_eV": 1.38, "film's_bonds_changed": {"broken": {"Y–O": 10, "Si–O": 1}, "made": {"Y–O": 6, "Si–O": 1}}, "neighbours_Å": "O 2.01, O 2.02, O 2.13, O 2.17, O 2.19, O 2.94", "guest's_Bader_charge_e": 2.23, "cell's_moment_μB": 1.0, "guest's_Hirshfeld_moment_μB": 0.48, "highest_filled_level": {"over_the_film's_valence_edge_eV": 2.77, "share_on_the_guest": 0.43}, "atoms_within_3.6_Å_of_the_guest_xyz": "O 1.94 0.33 -0.43; O -0.51 -0.71 1.82; O -0.40 0.58 -2.01; O 0.01 2.16 0.18; O 0.94 -1.96 -0.20; O -2.50 1.48 0.47; Si -1.53 2.69 0.00; Y -1.38 -2.87 0.88; Si 0.63 -2.98 -1.46; Y 2.22 2.57 -0.59; O 2.58 0.19 2.27; Si -1.06 1.87 -2.73; Y 3.12 -1.39 0.73; Y -2.49 0.44 2.45; Y 2.49 -0.52 -2.45; O 0.78 -2.05 -2.78"}, "cell 2": {"charge_correction_in_that_eV": 0.88, "film's_bonds_changed": {"broken": {"Y–O": 28, "Si–O": 1}, "made": {"Y–O": 24, "Si–O": 2}}, "neighbours_Å": "O 2.02, O 2.13, O 2.15, O 2.15, O 2.22, O 2.48", "guest's_Bader_charge_e": 2.35, "cell's_moment_μB": 1.0, "guest's_Hirshfeld_moment_μB": 0.49, "highest_filled_level": {"over_the_film's_valence_edge_eV": 3.14, "share_on_the_guest": 0.42}, "atoms_within_3.6_Å_of_the_guest_xyz": "O 0.10 1.94 -0.54; O -1.69 0.29 1.26; O 1.70 -0.35 -1.28; O 0.82 -1.26 1.54; O -0.94 -1.63 -1.17; O 0.38 1.49 1.94; Si 0.48 2.74 0.81; Si -1.19 0.84 2.73; O -1.87 1.22 -2.27; O 3.11 0.27 0.87; Si 3.18 0.18 -0.73; Y -3.15 0.84 -0.46; Si 0.99 -1.07 3.16; Si -2.32 -2.49 -0.85; Y -1.12 -0.69 -3.28"}}}, "+4": {"mean_from_its_crystal_eV": {"r²SCAN+rVV10": -4.76, "PBEsol": -4.09}, "mean_from_the_free_atom_eV": {"r²SCAN": -10.78, "r²SCAN+rVV10": -11.45, "PBEsol": -11.15, "HSE06": -11.38, "DD-PBE0": -11.94}, "r²SCAN_lowest_sites": {"cell 1": {"from_its_crystal_eV": -3.8, "charge_correction_in_that_eV": 2.41, "film's_bonds_changed": {"broken": {"Y–O": 9, "Si–O": 1}, "made": {"Y–O": 5, "Si–O": 1}}, "neighbours_Å": "O 1.94, O 2.01, O 2.06, O 2.11, O 2.14, O 2.90", "guest's_Bader_charge_e": 2.66, "cell's_moment_μB": 0, "lowest_empty_level": {"over_the_film's_valence_edge_eV": 3.5, "share_on_the_guest": 0.31}, "atoms_within_3.6_Å_of_the_guest_xyz": "O 1.88 0.33 -0.33; O -0.63 -0.89 1.69; O -0.57 0.41 -1.94; O -0.05 2.10 0.18; O 0.85 -1.92 -0.41; O -2.54 1.33 0.48; Si -1.61 2.58 0.02; O 2.49 0.10 2.26; Y 2.31 -0.70 -2.41; Y 2.20 2.53 -0.61; Si -1.19 1.73 -2.69; Si 0.47 -3.08 -1.51; Y 3.07 -1.52 0.77; Y -2.58 0.29 2.46"}, "cell 2": {"charge_correction_in_that_eV": 1.63, "film's_bonds_changed": {"broken": {"Y–O": 25, "Si–O": 1}, "made": {"Y–O": 23, "Si–O": 2}}, "neighbours_Å": "O 2.00, O 2.05, O 2.10, O 2.13, O 2.15, O 2.34, O 2.82", "guest's_Bader_charge_e": 2.74, "cell's_moment_μB": 0, "atoms_within_3.6_Å_of_the_guest_xyz": "O 0.05 1.88 -0.67; O 0.67 -1.26 1.47; O 1.49 -0.37 -1.43; O -1.84 0.36 1.02; O -1.25 -1.31 -1.15; O 0.21 1.50 1.78; O 2.70 0.34 0.72; Si 0.32 2.77 0.66; Si -1.39 0.88 2.55; Si 2.97 0.22 -0.86; O -2.07 1.28 -2.28; Si 0.83 -1.01 3.10; Si -2.55 -2.33 -0.92; O -0.40 -0.03 3.56"}}}}, "charges_with_no_value": {"+2": "In r²SCAN an electron lies in the film, away from the guest, in most or all of the cells."}, "doubts": ["Some of these results are doubtful; see the notes after them."], "notes_on_the_results": {"doubts": ["At charge +1 in cell 1, in r²SCAN, r²SCAN+rVV10, PBEsol, HSE06 and DD-PBE0, an electron lies in the film, away from the guest.", "At charge +3 in cell 1, the charge may only just stay at the guest, as it didn't in the search's first look, which can have been at another site."]}, "run_times": ["the guest's starting places, by geometry alone, 2 runs: 11 to 16 s each on 4 vCPUs (AMD EPYC 9755).", "relaxations with a learned potential, and not DFT, 20 runs (111 atoms): 7 to 39 s each on one shared H100.", "relaxations at each charge, in r²SCAN at the searches' cutoff, in our DFT code, 2 runs (111 atoms): 170 to 186 s each on one H100.", "relaxations at each charge, in r²SCAN at the searches' cutoff, in our DFT code, 10 runs (111 atoms): 143 to 1,511 s each on 4 vCPUs (AMD EPYC 9755).", "relaxations of the film with the guest taken out, in r²SCAN at the searches' cutoff, in our DFT code, 9 runs (110 atoms): 171 to 855 s each on 4 vCPUs (AMD EPYC 9755).", "single points in r²SCAN, with the search for lower states, in our DFT code, 9 runs (110 atoms): 98 to 507 s each on 8 vCPUs (AMD EPYC 9755).", "single points in r²SCAN, then r²SCAN+rVV10, then PBEsol, with the search for lower states, in our DFT code, 12 runs (110 to 111 atoms): 135 to 637 s each on 8 vCPUs (AMD EPYC 9755, Intel Xeon).", "single points in HSE06, then DD-PBE0, with the search for lower states, in our DFT code, 2 runs (110 atoms): 15 to 20 s each on one H200.", "single points in HSE06, then DD-PBE0, with the search for lower states, in our DFT code, 10 runs (111 atoms): 16 to 90 s each on one H100.", "the free atom in r²SCAN, in our DFT code (1 atoms): 132 s on 8 vCPUs (AMD EPYC).", "the free atom in r²SCAN+rVV10, in our DFT code (1 atoms): 177 s on 8 vCPUs (AMD EPYC).", "the free atom in PBEsol, in our DFT code (1 atoms): 54 s on 8 vCPUs (AMD EPYC).", "the free atom in HSE06, in our DFT code (1 atoms): 108 s on 8 vCPUs (AMD EPYC).", "the free atom in DD-PBE0, in our DFT code (1 atoms): 336 s on 8 vCPUs (AMD EPYC 9755).", "the guest's own crystal, relaxed in r²SCAN, in our DFT code (2 atoms): 23 s on 8 vCPUs (AMD EPYC).", "the guest's own crystal, relaxed in r²SCAN+rVV10, in our DFT code (2 atoms): 26 s on 8 vCPUs (AMD EPYC).", "the guest's own crystal, relaxed in PBEsol, in our DFT code (2 atoms): 13 s on 8 vCPUs (AMD EPYC)."]}